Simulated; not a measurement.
{"material": "amorphous Si₁O₀.₈N₀.₈ on InP", "family": "amorphous insulators on silicon, germanium and other cubic channels", "design": {"channel": "InP", "host": "Si", "guest": null, "share": 0.3, "nitrogen": 0.5}, "what": "one periodic stack of amorphous Si₁O₀.₈N₀.₈ and InP(001), with two interfaces", "formula": "In48N58O59P40Si67", "method": "A stack is periodic, with two abrupt interfaces on InP(001), and has no native oxide, interlayer, hydrogen or fixed charge. Both of the channel's faces end in In. The insulator has just enough extra anions to take the electrons of the faces' cut bonds. The insulator was melted and quenched between the faces by the learned potential PET-MAD, with every mass set to 25 u, under restraints that keep the channel whole, its back bonds free of anions, the anions apart and the film unpolarised. Then r²SCAN relaxed it for up to about eight steps at one k-point, with the channel's inner planes held, and lined up the two sides by the potentials at their atoms. The insulator's edges are medians over 5 cells of the glass alone, which PET-MAD quenched and r²SCAN relaxed. They are from PBE0 with 1/ε∞ of exact exchange, in one snapshot of PET-MAD's zero-point and 300 K vibrations. The channel's edges are HSE06's at r²SCAN's lattice, with the valence edge raised as spin–orbit coupling raises r²SCAN's. The code is our DFT code, but for the channel's lattice and spin–orbit shift and the glass's ε∞, which are VASP's.", "check_against_measurements": {"summary": "This method failed its check, against internal photoemission from one group on 12 channels and photoemission from seven groups on silicon. Between channels, a change in the insulator's conduction edge over the channel's valence edge was 0.68 eV off (root mean square), where 0.5 was allowed and predicting no change gives 0.70. A change of insulator was 0.69 eV off for electrons, against 0.64, and 0.87 for holes, against 0.92. Without silica, both were about twice as far off as predicting no change. Against internal photoemission, the conduction edges of insulators other than silica lay 0.5 eV too low on silicon, on average, and 0.5 eV too high on germanium. Barriers for holes were 0.7 eV too high on average, and Al₂O₃'s and HfO₂'s on silicon 0.9 to 2.3 eV too high. Nine of the alloy channels weren't compared, SiGe among them. The channel's gap, which the barrier for electrons subtracts, is unchecked, as are the density, the permittivity and the bonds.", "properties": {}}, "caveats": ["The potential feels no long-range field, and it sets where the ions near the interface end up, and so the interface's dipole. Melting eight pairs again in r²SCAN moved their mean barriers by up to 0.7 eV, and the standard errors leave that out.", "A stack has a gap if r²SCAN gives it over 0.3 eV at its one k-point. The others are averaged in, and the mean is unsound if they are the majority.", "By our own rule, a cell is partly crystallised if its cations' strongest Bragg peak is over half a perfect crystal's. Glassy ones have 0.15 to 0.4 of it, and some lie between.", "The hybrid's gaps of these glasses can miss those of real films by about 2 eV either way. Silica's is 9.9 eV against a measured 8.9 (Afanas'ev and Stesmans, 2000)."], "this_stack": {"electron_barrier_ev": 3.705, "hole_barrier_ev": 1.394, "r2scan_gap_at_one_k_point_ev": 0.537}, "mean_of_all_stacks": {"electron_barrier_ev": null, "hole_barrier_ev": null, "percent_with_a_gap": 20.0}, "partly_crystallised": false, "strongest_bragg_peak_of_the_cations": 0.25, "mean_atom_of_the_channel_faces": {"bonds_to_insulator_anions": 1.75, "bonds_to_insulator_cations": 0.375, "bonds_along_the_face": 0.0, "share_with_under_four_bonds": 0.312}, "largest_force_left_ev_angstrom": 0.52, "quench_ps": 13.8, "structure_from_learned_potential": {"lattice_angstrom": [[11.81, 0.0, 0.0], [0.0, 11.81, 0.0], [0.0, 0.0, 34.246]], "sites_fractional": [["In", 0.9773, 0.9701, 0.4262], ["In", 0.3221, 0.2773, 0.4449], ["In", 0.0417, 0.5262, 0.4247], ["In", 0.2333, 0.7715, 0.4339], ["In", 0.4468, 0.9686, 0.4257], ["In", 0.738, 0.2782, 0.4344], ["In", 0.498, 0.5127, 0.428], ["In", 0.8094, 0.7998, 0.4273], ["P", 0.1534, 0.3686, 0.3919], ["P", 0.3769, 0.1371, 0.3873], ["P", 0.1229, 0.8788, 0.3812], ["P", 0.372, 0.6424, 0.39], ["P", 0.6247, 0.384, 0.3833], ["P", 0.869, 0.1374, 0.3932], ["P", 0.6229, 0.8808, 0.392], ["P", 0.8834, 0.6264, 0.3867], ["In", 0.0079, 0.2553, 0.3491], ["In", 0.2527, 0.0074, 0.3443], ["In", 0.0014, 0.749, 0.3423], ["In", 0.2554, 0.5042, 0.3463], ["In", 0.5045, 0.2512, 0.3437], ["In", 0.7479, 0.0091, 0.3476], ["In", 0.5053, 0.7537, 0.3458], ["In", 0.7572, 0.5057, 0.3442], ["P", 0.125, 0.125, 0.3017], ["P", 0.375, 0.375, 0.3017], ["P", 0.125, 0.625, 0.3017], ["P", 0.375, 0.875, 0.3017], ["P", 0.625, 0.125, 0.3017], ["P", 0.875, 0.375, 0.3017], ["P", 0.625, 0.625, 0.3017], ["P", 0.875, 0.875, 0.3017], ["In", 0.0, 0.0, 0.2586], ["In", 0.25, 0.25, 0.2586], ["In", 0.0, 0.5, 0.2586], ["In", 0.25, 0.75, 0.2586], ["In", 0.5, 0.0, 0.2586], ["In", 0.75, 0.25, 0.2586], ["In", 0.5, 0.5, 0.2586], ["In", 0.75, 0.75, 0.2586], ["P", 0.125, 0.375, 0.2155], ["P", 0.375, 0.125, 0.2155], ["P", 0.125, 0.875, 0.2155], ["P", 0.375, 0.625, 0.2155], ["P", 0.625, 0.375, 0.2155], ["P", 0.875, 0.125, 0.2155], ["P", 0.625, 0.875, 0.2155], ["P", 0.875, 0.625, 0.2155], ["In", 0.0, 0.25, 0.1724], ["In", 0.25, 0.0, 0.1724], ["In", 0.0, 0.75, 0.1724], ["In", 0.25, 0.5, 0.1724], ["In", 0.5, 0.25, 0.1724], ["In", 0.75, 0.0, 0.1724], ["In", 0.5, 0.75, 0.1724], ["In", 0.75, 0.5, 0.1724], ["P", 0.125, 0.125, 0.1293], ["P", 0.375, 0.375, 0.1293], ["P", 0.125, 0.625, 0.1293], ["P", 0.375, 0.875, 0.1293], ["P", 0.625, 0.125, 0.1293], ["P", 0.875, 0.375, 0.1293], ["P", 0.625, 0.625, 0.1293], ["P", 0.875, 0.875, 0.1293], ["In", 0.9997, 0.0022, 0.0864], ["In", 0.2565, 0.2434, 0.0855], ["In", 0.0023, 0.497, 0.0866], ["In", 0.2481, 0.7532, 0.0869], ["In", 0.5067, 0.9975, 0.0851], ["In", 0.7552, 0.2497, 0.0852], ["In", 0.5045, 0.4951, 0.0885], ["In", 0.7458, 0.7605, 0.0833], ["P", 0.1145, 0.3558, 0.0435], ["P", 0.3931, 0.1243, 0.0383], ["P", 0.1335, 0.8875, 0.0451], ["P", 0.3879, 0.6287, 0.0482], ["P", 0.626, 0.3746, 0.0409], ["P", 0.8831, 0.1301, 0.0396], ["P", 0.6265, 0.8881, 0.0352], ["P", 0.887, 0.6342, 0.0436], ["In", 0.0338, 0.2016, 0.9896], ["In", 0.2891, 0.9702, 0.9974], ["In", 0.9988, 0.7731, 0.0004], ["In", 0.2577, 0.4886, 0.0198], ["In", 0.556, 0.2089, 0.9971], ["In", 0.7642, 0.0179, 0.9897], ["In", 0.4899, 0.7473, 0.9941], ["In", 0.7312, 0.5322, 0.0071], ["Si", 0.1304, 0.3995, 0.856], ["N", 0.9703, 0.1238, 0.8333], ["N", 0.3993, 0.2637, 0.7693], ["O", 0.0191, 0.2292, 0.5834], ["O", 0.1887, 0.4609, 0.8924], ["Si", 0.9099, 0.475, 0.8365], ["N", 0.671, 0.2838, 0.4942], ["O", 0.7281, 0.721, 0.4702], ["N", 0.6949, 0.6087, 0.8978], ["Si", 0.5858, 0.1309, 0.6999], ["Si", 0.1817, 0.797, 0.8106], ["Si", 0.2206, 0.0108, 0.4825], ["N", 0.8276, 0.5249, 0.7989], ["Si", 0.9611, 0.8947, 0.5837], ["O", 0.1573, 0.9239, 0.7021], ["O", 0.3789, 0.9279, 0.6631], ["Si", 0.6876, 0.5021, 0.7858], ["N", 0.487, 0.0715, 0.6245], ["N", 0.0978, 0.8239, 0.9514], ["O", 0.0288, 0.4461, 0.6007], ["N", 0.4964, 0.3061, 0.6077], ["N", 0.0481, 0.2903, 0.745], ["O", 0.0911, 0.9955, 0.4696], ["Si", 0.0124, 0.1336, 0.6172], ["O", 0.2708, 0.4942, 0.9623], ["Si", 0.1742, 0.1256, 0.9312], ["O", 0.2649, 0.1137, 0.6502], ["Si", 0.3902, 0.2706, 0.7183], ["Si", 0.0731, 0.4303, 0.7257], ["Si", 0.4458, 0.5035, 0.7153], ["N", 0.0989, 0.4456, 0.6762], ["Si", 0.9164, 0.2361, 0.86], ["O", 0.9134, 0.6779, 0.7436], ["O", 0.0765, 0.79, 0.8407], ["O", 0.2584, 0.6858, 0.5671], ["Si", 0.9665, 0.6971, 0.635], ["O", 0.2346, 0.6674, 0.9169], ["O", 0.3792, 0.2395, 0.8476], ["O", 0.2737, 0.559, 0.507], ["Si", 0.123, 0.7029, 0.5691], ["Si", 0.7643, 0.1773, 0.7499], ["N", 0.4127, 0.5251, 0.8433], ["Si", 0.9121, 0.037, 0.799], ["N", 0.1906, 0.1772, 0.8035], ["O", 0.8672, 0.6799, 0.945], ["O", 0.7107, 0.8099, 0.9124], ["Si", 0.305, 0.2737, 0.8084], ["O", 0.2682, 0.3698, 0.6246], ["Si", 0.735, 0.7335, 0.8722], ["O", 0.0542, 0.5533, 0.9446], ["Si", 0.1171, 0.1692, 0.7607], ["O", 0.289, 0.7353, 0.6981], ["N", 0.6514, 0.09, 0.5839], ["Si", 0.5908, 0.5695, 0.5547], ["O", 0.5677, 0.44, 0.5398], ["O", 0.9036, 0.7888, 0.607], ["Si", 0.8032, 0.2297, 0.6576], ["Si", 0.7902, 0.0807, 0.5769], ["N", 0.4475, 0.7679, 0.8269], ["O", 0.1529, 0.2535, 0.9485], ["N", 0.3128, 0.9152, 0.4603], ["N", 0.6316, 0.5092, 0.4683], ["N", 0.2688, 0.9056, 0.8262], ["Si", 0.9254, 0.5596, 0.9305], ["N", 0.8431, 0.2147, 0.705], ["O", 0.2656, 0.8783, 0.9019], ["O", 0.0385, 0.0445, 0.7653], ["Si", 0.279, 0.9797, 0.8712], ["N", 0.6831, 0.9127, 0.6355], ["Si", 0.3773, 0.8595, 0.6213], ["O", 0.0662, 0.1804, 0.6584], ["Si", 0.8847, 0.7756, 0.7121], ["Si", 0.3837, 0.6597, 0.6746], ["N", 0.5985, 0.5954, 0.8063], ["N", 0.3122, 0.2484, 0.561], ["O", 0.5745, 0.176, 0.8898], ["N", 0.8778, 0.3421, 0.6348], ["O", 0.6725, 0.7886, 0.8351], ["O", 0.825, 0.163, 0.5412], ["O", 0.9716, 0.7617, 0.6762], ["Si", 0.5471, 0.2562, 0.7802], ["O", 0.8957, 0.9076, 0.9696], ["O", 0.9664, 0.9185, 0.8933], ["N", 0.6233, 0.1977, 0.742], ["O", 0.5027, 0.9611, 0.7902], ["N", 0.335, 0.5248, 0.6827], ["O", 0.2619, 0.9011, 0.6016], ["Si", 0.2449, 0.4217, 0.6666], ["Si", 0.6761, 0.8911, 0.6811], ["O", 0.8552, 0.5345, 0.4833], ["O", 0.5626, 0.1688, 0.8164], ["N", 0.0504, 0.0044, 0.6012], ["Si", 0.1373, 0.5724, 0.4969], ["N", 0.2617, 0.3049, 0.6972], ["Si", 0.691, 0.2188, 0.9116], ["N", 0.0589, 0.2798, 0.8684], ["O", 0.3593, 0.4737, 0.5717], ["O", 0.9147, 0.9103, 0.8164], ["O", 0.9111, 0.5756, 0.6465], ["N", 0.221, 0.0216, 0.5356], ["Si", 0.11, 0.158, 0.8459], ["N", 0.7117, 0.5619, 0.7388], ["Si", 0.5153, 0.9054, 0.7468], ["O", 0.378, 0.8947, 0.7376], ["Si", 0.3902, 0.0665, 0.6594], ["N", 0.2291, 0.3963, 0.8174], ["O", 0.0873, 0.6735, 0.6142], ["Si", 0.3679, 0.3454, 0.5906], ["Si", 0.9062, 0.3131, 0.735], ["O", 0.4184, 0.5173, 0.7622], ["Si", 0.1696, 0.523, 0.8005], ["N", 0.9275, 0.4544, 0.7254], ["Si", 0.7978, 0.278, 0.5173], ["N", 0.5804, 0.7772, 0.7575], ["Si", 0.0681, 0.9214, 0.7392], ["N", 0.0498, 0.4979, 0.829], ["N", 0.4977, 0.865, 0.5912], ["Si", 0.0053, 0.9314, 0.9393], ["Si", 0.1639, 0.9491, 0.5731], ["O", 0.8692, 0.7381, 0.8617], ["N", 0.6445, 0.6647, 0.9783], ["N", 0.5904, 0.3918, 0.7928], ["O", 0.1895, 0.124, 0.7239], ["Si", 0.9438, 0.3464, 0.5864], ["N", 0.5148, 0.6267, 0.6991], ["O", 0.708, 0.609, 0.5346], ["O", 0.8633, 0.1257, 0.6219], ["Si", 0.7534, 0.4769, 0.9059], ["Si", 0.9788, 0.4547, 0.6456], ["N", 0.4207, 0.0155, 0.8598], ["N", 0.0767, 0.8382, 0.5591], ["N", 0.5964, 0.977, 0.7109], ["O", 0.1456, 0.5151, 0.7534], ["Si", 0.2726, 0.1569, 0.5311], ["Si", 0.5843, 0.9743, 0.6072], ["O", 0.6824, 0.3608, 0.9071], ["N", 0.3353, 0.811, 0.9737], ["Si", 0.235, 0.7936, 0.9378], ["N", 0.1874, 0.089, 0.8804], ["O", 0.9366, 0.8919, 0.7306], ["N", 0.0651, 0.451, 0.4852], ["O", 0.8126, 0.2976, 0.7691], ["N", 0.4017, 0.7181, 0.6303], ["N", 0.7397, 0.774, 0.7014], ["N", 0.1563, 0.8277, 0.7625], ["Si", 0.3407, 0.5878, 0.5476], ["Si", 0.5022, 0.7162, 0.5927], ["Si", 0.5782, 0.7347, 0.8058], ["O", 0.072, 0.6183, 0.5366], ["Si", 0.4844, 0.1477, 0.8548], ["O", 0.85, 0.9611, 0.5668], ["Si", 0.1896, 0.1844, 0.6808], ["O", 0.8207, 0.4768, 0.9514], ["Si", 0.7298, 0.5966, 0.4877], ["Si", 0.3639, 0.6499, 0.8334], ["N", 0.2346, 0.6567, 0.8123], ["Si", 0.7221, 0.695, 0.9395], ["N", 0.4701, 0.6534, 0.5477], ["Si", 0.5683, 0.1899, 0.6152], ["N", 0.8755, 0.3792, 0.544], ["N", 0.8875, 0.5023, 0.8858], ["Si", 0.9327, 0.4303, 0.4996], ["O", 0.606, 0.6243, 0.5998], ["Si", 0.2565, 0.8439, 0.7237], ["Si", 0.19, 0.5424, 0.9295], ["O", 0.2903, 0.0732, 0.9486], ["O", 0.8629, 0.3435, 0.8381], ["N", 0.6861, 0.1631, 0.9586], ["N", 0.4531, 0.3755, 0.4657], ["Si", 0.4901, 0.4979, 0.8041], ["N", 0.124, 0.6548, 0.4566], ["O", 0.8173, 0.1932, 0.8912], ["N", 0.053, 0.0629, 0.9491], ["O", 0.8822, 0.3081, 0.4778], ["Si", 0.5732, 0.395, 0.4936], ["Si", 0.9569, 0.8416, 0.8546], ["N", 0.2733, 0.149, 0.4819], ["Si", 0.6353, 0.6792, 0.7233], ["O", 0.4819, 0.3723, 0.7084], ["Si", 0.8544, 0.5568, 0.7501], ["Si", 0.4148, 0.913, 0.8233], ["N", 0.8015, 0.0653, 0.7737], ["N", 0.6605, 0.1899, 0.6585], ["N", 0.4414, 0.1475, 0.6973]]}, "structure_after_r2scan": {"lattice_angstrom": [[11.81, 0.0, 0.0], [0.0, 11.81, 0.0], [0.0, 0.0, 34.246]], "sites_fractional": [["In", 0.0072, 0.0119, 0.4199], ["In", 0.3025, 0.2692, 0.4485], ["In", 0.0353, 0.5086, 0.4284], ["In", 0.2246, 0.7562, 0.4406], ["In", 0.4299, 0.9668, 0.4325], ["In", 0.7139, 0.3047, 0.4403], ["In", 0.4898, 0.4983, 0.4288], ["In", 0.7433, 0.7416, 0.4161], ["P", 0.1494, 0.3626, 0.3922], ["P", 0.3689, 0.1302, 0.3901], ["P", 0.1231, 0.8688, 0.384], ["P", 0.368, 0.6394, 0.393], ["P", 0.6149, 0.3791, 0.3812], ["P", 0.8592, 0.142, 0.3946], ["P", 0.6116, 0.8881, 0.3912], ["P", 0.8847, 0.6146, 0.3854], ["In", 0.0048, 0.2527, 0.3483], ["In", 0.25, 0.0023, 0.3445], ["In", 0.999, 0.7481, 0.3421], ["In", 0.2533, 0.502, 0.3474], ["In", 0.4949, 0.2408, 0.3438], ["In", 0.7524, 0.0089, 0.3466], ["In", 0.497, 0.7481, 0.3459], ["In", 0.7501, 0.4984, 0.3426], ["P", 0.125, 0.125, 0.3017], ["P", 0.375, 0.375, 0.3017], ["P", 0.125, 0.625, 0.3017], ["P", 0.375, 0.875, 0.3017], ["P", 0.625, 0.125, 0.3017], ["P", 0.875, 0.375, 0.3017], ["P", 0.625, 0.625, 0.3017], ["P", 0.875, 0.875, 0.3017], ["In", 0.0, 0.0, 0.2586], ["In", 0.25, 0.25, 0.2586], ["In", 0.0, 0.5, 0.2586], ["In", 0.25, 0.75, 0.2586], ["In", 0.5, 0.0, 0.2586], ["In", 0.75, 0.25, 0.2586], ["In", 0.5, 0.5, 0.2586], ["In", 0.75, 0.75, 0.2586], ["P", 0.125, 0.375, 0.2155], ["P", 0.375, 0.125, 0.2155], ["P", 0.125, 0.875, 0.2155], ["P", 0.375, 0.625, 0.2155], ["P", 0.625, 0.375, 0.2155], ["P", 0.875, 0.125, 0.2155], ["P", 0.625, 0.875, 0.2155], ["P", 0.875, 0.625, 0.2155], ["In", 0.0, 0.25, 0.1724], ["In", 0.25, 0.0, 0.1724], ["In", 0.0, 0.75, 0.1724], ["In", 0.25, 0.5, 0.1724], ["In", 0.5, 0.25, 0.1724], ["In", 0.75, 0.0, 0.1724], ["In", 0.5, 0.75, 0.1724], ["In", 0.75, 0.5, 0.1724], ["P", 0.125, 0.125, 0.1293], ["P", 0.375, 0.375, 0.1293], ["P", 0.125, 0.625, 0.1293], ["P", 0.375, 0.875, 0.1293], ["P", 0.625, 0.125, 0.1293], ["P", 0.875, 0.375, 0.1293], ["P", 0.625, 0.625, 0.1293], ["P", 0.875, 0.875, 0.1293], ["In", 0.9959, 0.0049, 0.0864], ["In", 0.2531, 0.2449, 0.0852], ["In", 0.0015, 0.4962, 0.0871], ["In", 0.2448, 0.7553, 0.0875], ["In", 0.504, 0.9985, 0.0849], ["In", 0.7515, 0.2513, 0.0852], ["In", 0.5021, 0.4958, 0.0886], ["In", 0.7423, 0.7605, 0.0835], ["P", 0.1055, 0.3511, 0.0437], ["P", 0.3787, 0.1168, 0.0388], ["P", 0.1214, 0.881, 0.0459], ["P", 0.3797, 0.6265, 0.049], ["P", 0.6152, 0.3683, 0.0416], ["P", 0.8719, 0.1263, 0.04], ["P", 0.6163, 0.8814, 0.0355], ["P", 0.8768, 0.6265, 0.0447], ["In", 0.0144, 0.1967, 0.9894], ["In", 0.2694, 0.9619, 0.9976], ["In", 0.9831, 0.7645, 0.0019], ["In", 0.2471, 0.4879, 0.0212], ["In", 0.5385, 0.2032, 0.9982], ["In", 0.7489, 0.0118, 0.9908], ["In", 0.4742, 0.7414, 0.9939], ["In", 0.718, 0.5267, 0.0086], ["Si", 0.1054, 0.3842, 0.8582], ["N", 0.9441, 0.1102, 0.834], ["N", 0.3754, 0.2467, 0.772], ["O", 0.9985, 0.21, 0.5868], ["O", 0.1625, 0.4471, 0.8946], ["Si", 0.8858, 0.4612, 0.8381], ["N", 0.65, 0.2645, 0.499], ["O", 0.7147, 0.6986, 0.4705], ["N", 0.672, 0.598, 0.9002], ["Si", 0.5604, 0.1142, 0.7021], ["Si", 0.1574, 0.7796, 0.8128], ["Si", 0.2044, 0.9997, 0.4873], ["N", 0.8041, 0.508, 0.8001], ["Si", 0.9382, 0.8765, 0.5853], ["O", 0.1309, 0.9052, 0.7038], ["O", 0.3533, 0.9123, 0.6658], ["Si", 0.6631, 0.4868, 0.7878], ["N", 0.4635, 0.0561, 0.6272], ["N", 0.0785, 0.8153, 0.9534], ["O", 0.0068, 0.4284, 0.6036], ["N", 0.4762, 0.2927, 0.61], ["N", 0.0239, 0.2712, 0.7469], ["O", 0.0752, 0.982, 0.4723], ["Si", 0.9878, 0.1146, 0.6205], ["O", 0.2493, 0.485, 0.9636], ["Si", 0.1519, 0.1141, 0.9315], ["O", 0.2408, 0.0983, 0.652], ["Si", 0.3651, 0.2538, 0.7209], ["Si", 0.0486, 0.4107, 0.7276], ["Si", 0.4205, 0.4868, 0.7175], ["N", 0.0746, 0.4277, 0.6784], ["Si", 0.8912, 0.2215, 0.8612], ["O", 0.8903, 0.6584, 0.7441], ["O", 0.0539, 0.7729, 0.8438], ["O", 0.2368, 0.6735, 0.5686], ["Si", 0.9428, 0.6797, 0.6363], ["O", 0.2108, 0.656, 0.9184], ["O", 0.3549, 0.2232, 0.8502], ["O", 0.2572, 0.5323, 0.5123], ["Si", 0.1015, 0.688, 0.5711], ["Si", 0.7393, 0.1574, 0.7523], ["N", 0.3877, 0.5086, 0.8452], ["Si", 0.8868, 0.0203, 0.8002], ["N", 0.1663, 0.1602, 0.8053], ["O", 0.8468, 0.669, 0.9467], ["O", 0.6887, 0.7997, 0.9139], ["Si", 0.281, 0.2566, 0.8108], ["O", 0.2453, 0.3484, 0.6273], ["Si", 0.71, 0.7219, 0.8737], ["O", 0.0317, 0.5422, 0.9467], ["Si", 0.0936, 0.1507, 0.7624], ["O", 0.2628, 0.7176, 0.6999], ["N", 0.6287, 0.074, 0.5865], ["Si", 0.5686, 0.5591, 0.5565], ["O", 0.5436, 0.4309, 0.5409], ["O", 0.8801, 0.7682, 0.607], ["Si", 0.7777, 0.2126, 0.6604], ["Si", 0.7673, 0.0621, 0.5797], ["N", 0.4234, 0.7509, 0.829], ["O", 0.1333, 0.2434, 0.9483], ["N", 0.2975, 0.9039, 0.4656], ["N", 0.6329, 0.4773, 0.468], ["N", 0.2454, 0.888, 0.8284], ["Si", 0.9033, 0.5485, 0.9317], ["N", 0.8177, 0.1956, 0.7076], ["O", 0.2451, 0.8674, 0.9041], ["O", 0.0132, 0.027, 0.7669], ["Si", 0.2557, 0.9657, 0.8723], ["N", 0.6616, 0.8978, 0.638], ["Si", 0.3539, 0.8442, 0.6241], ["O", 0.0409, 0.1601, 0.6619], ["Si", 0.8593, 0.7577, 0.7135], ["Si", 0.3581, 0.6418, 0.6766], ["N", 0.5748, 0.5792, 0.809], ["N", 0.2903, 0.2518, 0.5594], ["O", 0.5497, 0.1633, 0.8927], ["N", 0.8553, 0.3233, 0.6374], ["O", 0.647, 0.7756, 0.8367], ["O", 0.8054, 0.1431, 0.5436], ["O", 0.945, 0.7471, 0.677], ["Si", 0.5235, 0.24, 0.7825], ["O", 0.8774, 0.8975, 0.9719], ["O", 0.9432, 0.9045, 0.8951], ["N", 0.5987, 0.1806, 0.7444], ["O", 0.4774, 0.9442, 0.792], ["N", 0.3097, 0.507, 0.6849], ["O", 0.2398, 0.8858, 0.6033], ["Si", 0.2203, 0.4031, 0.6688], ["Si", 0.6527, 0.8759, 0.6836], ["O", 0.8473, 0.5211, 0.4877], ["O", 0.5398, 0.154, 0.8191], ["N", 0.0257, 0.9856, 0.6042], ["Si", 0.1233, 0.551, 0.5011], ["N", 0.2357, 0.2877, 0.7002], ["Si", 0.6682, 0.2069, 0.913], ["N", 0.0336, 0.2639, 0.87], ["O", 0.3438, 0.4682, 0.5802], ["O", 0.8951, 0.8946, 0.818], ["O", 0.8874, 0.5585, 0.6482], ["N", 0.1972, 0.0154, 0.5395], ["Si", 0.0842, 0.1426, 0.8471], ["N", 0.6863, 0.5452, 0.7407], ["Si", 0.4893, 0.8877, 0.7488], ["O", 0.3516, 0.8765, 0.7401], ["Si", 0.3658, 0.0508, 0.6618], ["N", 0.2046, 0.379, 0.82], ["O", 0.065, 0.658, 0.6161], ["Si", 0.3495, 0.3333, 0.594], ["Si", 0.8818, 0.2933, 0.7375], ["O", 0.3943, 0.5007, 0.7645], ["Si", 0.1455, 0.5051, 0.8023], ["N", 0.9023, 0.4343, 0.7273], ["Si", 0.7795, 0.2589, 0.5205], ["N", 0.5547, 0.7595, 0.7593], ["Si", 0.0424, 0.9028, 0.7411], ["N", 0.0257, 0.4817, 0.8309], ["N", 0.4755, 0.8497, 0.5946], ["Si", 0.9847, 0.9212, 0.9406], ["Si", 0.1407, 0.9349, 0.5761], ["O", 0.8444, 0.7247, 0.8634], ["N", 0.6292, 0.6586, 0.981], ["N", 0.567, 0.3756, 0.7953], ["O", 0.1675, 0.1043, 0.7262], ["Si", 0.924, 0.327, 0.59], ["N", 0.4889, 0.6097, 0.7012], ["O", 0.6859, 0.5945, 0.5354], ["O", 0.8394, 0.1075, 0.6241], ["Si", 0.7304, 0.4655, 0.9077], ["Si", 0.9548, 0.4374, 0.6483], ["N", 0.3971, 0.0007, 0.8613], ["N", 0.0557, 0.8234, 0.5605], ["N", 0.5698, 0.9599, 0.713], ["O", 0.1207, 0.4958, 0.7555], ["Si", 0.2511, 0.1505, 0.534], ["Si", 0.5617, 0.9595, 0.6101], ["O", 0.6597, 0.3493, 0.9088], ["N", 0.3147, 0.7992, 0.9755], ["Si", 0.2144, 0.782, 0.9393], ["N", 0.1628, 0.0741, 0.8815], ["O", 0.9113, 0.8734, 0.7325], ["N", 0.0516, 0.4299, 0.4879], ["O", 0.7916, 0.2745, 0.7725], ["N", 0.3776, 0.702, 0.6325], ["N", 0.7144, 0.7572, 0.7037], ["N", 0.1308, 0.8107, 0.7648], ["Si", 0.3212, 0.5733, 0.5522], ["Si", 0.48, 0.7026, 0.5955], ["Si", 0.5536, 0.7185, 0.8076], ["O", 0.0526, 0.5997, 0.5391], ["Si", 0.461, 0.1329, 0.8571], ["O", 0.8272, 0.9432, 0.5686], ["Si", 0.1656, 0.1664, 0.6833], ["O", 0.7991, 0.4662, 0.9532], ["Si", 0.7196, 0.575, 0.4901], ["Si", 0.3396, 0.6329, 0.8348], ["N", 0.2098, 0.6393, 0.8143], ["Si", 0.703, 0.6856, 0.9411], ["N", 0.4488, 0.6422, 0.5496], ["Si", 0.5438, 0.1755, 0.6178], ["N", 0.8587, 0.3588, 0.5468], ["N", 0.864, 0.4904, 0.8876], ["Si", 0.9192, 0.4115, 0.5033], ["O", 0.5851, 0.6114, 0.6015], ["Si", 0.2305, 0.826, 0.7256], ["Si", 0.1667, 0.5309, 0.9309], ["O", 0.2684, 0.0641, 0.9496], ["O", 0.8368, 0.3309, 0.8412], ["N", 0.6682, 0.155, 0.9604], ["N", 0.4402, 0.3637, 0.4663], ["Si", 0.4663, 0.4812, 0.8063], ["N", 0.1168, 0.635, 0.4605], ["O", 0.7924, 0.1781, 0.8924], ["N", 0.0304, 0.0537, 0.9502], ["O", 0.861, 0.2948, 0.4801], ["Si", 0.5552, 0.3766, 0.4971], ["Si", 0.9342, 0.8264, 0.8564], ["N", 0.2551, 0.1374, 0.4846], ["Si", 0.6099, 0.6621, 0.725], ["O", 0.4566, 0.3555, 0.711], ["Si", 0.8293, 0.5386, 0.7511], ["Si", 0.3912, 0.8961, 0.8253], ["N", 0.7739, 0.0429, 0.7753], ["N", 0.6359, 0.1734, 0.6611], ["N", 0.416, 0.1312, 0.6998]]}, "definitions": "The barrier for holes is the channel's valence edge less the insulator's, and that for electrons is the insulator's conduction edge less the channel's. By our own rule, the glass's valence edge passes over one filled level for every 20 anions, which in oxides usually puts it 0.2 to 0.7 eV under the highest, and with nitrogen can put it further. Its conduction edge passes over up to as many empty levels that are spread over fewer than ten atoms.", "notes_on_the_results": {"why_null": "Most of this design's stacks have no gap, so charge can cross their interfaces and pin the line-up. The mean barriers are left null, as are those of each stack with no gap."}, "run_times": ["r²SCAN and HSE06 on the channel's crystal in our DFT code (8 atoms): 28 s on 16 vCPUs (AMD EPYC).", "melt, quench and vibrations of the glass with PET-MAD, 6 runs (125 atoms): 1,807 to 3,124 s each on 4 vCPUs (AMD EPYC).", "r²SCAN relaxation of the glass in our DFT code, 5 runs (125 atoms): 89 to 434 s each on 16 vCPUs (AMD EPYC).", "levels of the glass in our DFT code, once with HSE06 and twice with dielectric-dependent PBE0, 5 runs (125 atoms): 281 to 481 s each on 16 vCPUs (AMD EPYC, Intel Xeon).", "r²SCAN relaxation of the glass in our DFT code, with no result: 279 s on 16 vCPUs (AMD EPYC).", "melt and quench of the insulator on the channel with PET-MAD, 10 runs (272 atoms): 718 to 1,257 s each on 16 vCPUs (Intel Xeon).", "r²SCAN relaxation of the stack in our DFT code, 10 runs (272 atoms): 244 to 571 s each on 16 vCPUs (AMD EPYC, Intel Xeon)."]}